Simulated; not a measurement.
{"title": "A matched pair for the selective deposition of Al₂O₃: AlMe₂(OiPr), with aniline as the inhibitor, on Cu(111) and on SiO₂", "precursor": "AlMe₂(OiPr) [isopropoxodimethylaluminium]", "inhibitor": "aniline", "co-reactant": "H₂O [water]", "series": ["Selective deposition: each precursor, after aniline, on two surfaces. The first is bare Cu(111), and the second is amorphous SiO₂ with 4.1 OH per nm²", "Selective deposition: AlMe₂(OiPr) [isopropoxodimethylaluminium], after each inhibitor, on two surfaces. The first is bare Cu(111), and the second is amorphous SiO₂ with 4.1 OH per nm²"], "method": "Plane-wave PAW DFT, on periodic slabs. Learned potentials quenched any glass and proposed the poses and paths, and r²SCAN+rVV10 refined the lowest, so it gives the structures, bond lengths and charges. The other functionals' energies are single points on those structures, with hybrids only where the slab has a gap. A lower pose or path may exist, and only a few sorts of first reaction were searched. On a layer those were up to three sorts at what is left of the surface, and one attack on the inhibitor.", "known_errors": "Such calculations failed our test of whether they predict a measured selectivity. A kinetic rule, which we fixed beforehand, turned their energies into a call of growth on one surface, on the other, or with no selectivity. It was right for 22 of 50 published cases (44%), where always saying “no selectivity” is right for 25. Of the 25 selective cases it got 6 and had 3 backwards, and it called 9 of the other 25 selective. Where all the functionals agreed it was right for 19 of 38. On 24 further cases it got 11, as does that same guess. This tests the slabs, the energies and that rule together, and says nothing of any one energy's accuracy. The simpler comparisons of rates that are given here weren't tested themselves, and neither they nor the methods' agreement should be read as a forecast of whether or where a film grows. Each surface is one small, ideal patch, which is taken to stay as it is. A rate is that of the most reactive site that was found, however scarce, so a face with few such sites can seem as reactive as one with many. Steps, grain boundaries, dirt, later reactions, the precursor's decomposition in the gas and the growth of nuclei are left out, so a ratio of first steps' rates isn't a film's selectivity. This method's transition states missed our check against measurements: r²SCAN+rVV10 put 18 of 19, mostly of small molecules on silicon and metals, lower against the gas than experiments do, and was off by 0.38 eV on average (76% of their mean size, or 3.7 decades in a rate at 250 °C), and rev-vdW-DF2 by 0.30 eV (59%). A second check judged r²SCAN+rVV10's mean errors by pass marks that we fixed beforehand. Its measurements are mostly of small molecules, and its desorptions mostly of weakly bound ones, near 200 K. The 55 free-energy barriers to desorption from metals were 22% off, mostly too high, which passes, but is no better than guessing one value for all (rev-vdW-DF2 was 30% off, mostly too low, and misses). Without Au and Ag r²SCAN+rVV10's error is 32%, which would miss. The 31 on bare oxides and graphite were 18% off, which passes (rev-vdW-DF2 was 29% off, and misses). The 20 prefactors of desorption were 1.5 decades off, mostly too high, which only just passes, but is no better than guessing one value for all. The 16 free-energy barriers to a first reaction on metals were 26% off, mostly too low, which misses (rev-vdW-DF2 was 26% off, mostly too low, and misses). The 14 free-energy barriers to a layer's decomposition on metals were 51% off, mostly too high, which misses, and is no better than guessing one value for all (rev-vdW-DF2 was 50% off, and misses). The worst was four times too high, in a perfect layer that left its fragments no free site, and 3 more layers gave no value. The 10 chances that a precursor reacts at a collision were 4.2 decades off, too high in 8, which misses, and is no better than guessing one value for all (rev-vdW-DF2 was 4.0 decades off, too high in 8, and misses). About half of those references are our estimates from the dose that saturates a face, whereas the calculation is for its best site. The 12 chances that H₂ or CH₄ reacts at a collision with a metal were 1.6 decades off, too high in 12, which passes (rev-vdW-DF2 was 1.0 decades off, too high in 10, and passes). The 43 full layers' densities were 27% off, which misses. On metals the outcome was right for 42 of 43 molecules that react on heating, and 18 of 27 that leave whole, which misses. Another 5 of its slowest cases hadn't ended. No rate was checked for a precursor of Mo, Ru or Hf, on a native oxide, or for any precursor on a layer. The SiO₂ slab isn't in its lowest form. The values here count from the slab as it was prepared, unless they say otherwise.", "definitions": "Energies are electronic ones, in eV, with no zero-point term. A binding energy, a top and a reaction energy count from the surface and the molecule apart, and are negative where they lie lower. A reaction's top is its highest saddle, or what stands in for one, and its products may lie higher still. Its barrier is that top above the whole molecule's bound state, as it's given. No barrier was searched between that state and the gas or a path's start, so the desorption barrier is taken as the binding's size. A reaction's values are those of the site where its path was followed, and its product may lie lower at another. A table of the fastest reaction's rates takes each method's own fastest at each temperature. But on a layer each reaction's way in from the gas was followed too, and gives the top where it's the harder step. A layer's loss counts from the intact layer, with any co-reactant apart. It's that of one of the better-held molecules, so a weaker one may go sooner, and the last ones later. A method that has no value for it is given r²SCAN+rVV10's in the fates. Those and the uptakes are a freshly dosed layer's, before any co-reactant. A star marks what is bound to the surface, and ·H a molecule or ligand that has taken up a hydrogen.", "rates": {"about": "Rates are by transition-state theory, from each named method's energies on r²SCAN+rVV10's structures, with a value for each temperature. The spread is the range of the methods' logarithms. rev-vdW-DF2 and optB88-vdW are close kin, so their agreement shows little. Gases are ideal, with their translation, rigid rotation, symmetry number and spin. Calculated vibrations are r²SCAN+rVV10's harmonic ones, of the whole molecule and of the surface's light atoms that it engages. A small imaginary one counts as real, and any under 50 cm⁻¹ is raised to that. Estimated vibrations come from a rule of ours, which turns a gas's rigid motions into soft vibrations and is fitted to calculated ones, so their prefactors are only typical ones. On 919 calculated states, most of them outside that fit, it misses the free energy's thermal part by 12% on average (about 13-fold in a rate at 280 °C), and by far more with bulky ligands, so it's shifted to match a like calculated state where there is one. For a bulky precursor that is bonded or reacting on an insulator's layer, that shift instead comes from fits of ours to how tightly its structure is held, made on about 4,000 calculated states. With each face left out in turn, they miss those states' thermal part by 5% on average (about threefold in a rate at 250 °C). They're less sure in the most crowded states, and at a top that is no saddle. On a conductor's layer the same fits are used, and are less sure, since they were made on insulators. They're corrected there by half of their mean miss on the clean face, for that precursor or else for others. Every site is taken to cover 0.2 nm², to match the calculated one, to ignore its neighbours and to trap each molecule that strikes it while it's empty. Desorption follows from that by detailed balance. “At once” marks a constant over kT/h, about 10¹³ s⁻¹, where this theory fails and no spread is given. A reaction's rate is how fast an unreacted site is converted for good, if that were its only reaction. A product can fall back until its by-product leaves, or until a further step uses it up, which is assumed to take a second. Only the time that a site spends unreacted is counted, so a rate can exceed that step's. A reaction with no barrier, whose product lies below the bound molecule, is taken straight from the gas, with no wait as that molecule, so its rate is an upper limit. A layer's group that leaves as a molecule counts as lost only once it's in the gas. An H atom that splits off an arriving molecule on a metal is assumed not to return. The rate includes the wait for a molecule, so it can't exceed the collisions, and methods that all reach that limit may still differ on the barrier. Tunnelling, other conformers and a weakly bound molecule's free gliding are left out, so the spread isn't the whole error. These are single steps on an ideal face, and not rates of growth.", "celsius": [150, 250, 350], "pressures_Pa": {"precursor": 10, "inhibitor": 100, "co-reactant": 100}}, "surfaces": {"Cu(111)": {"is": "bare Cu(111)", "work_function_eV": {"r²SCAN+rVV10": 4.93}}, "SiO₂": {"is": "amorphous SiO₂ with 4.1 OH per nm²", "note": "This is one patch of 1.5 nm² of one glass, whose sites differ from each other and from other patches'. It has strained small rings, and hollows about 5 Å deep.", "its_form_here": "These are the values of another form of the surface, 0.02 eV below the prepared one in r²SCAN+rVV10, to which it relaxed once a molecule was taken off.", "slab's_band_edges_from_the_vacuum_eV": {"r²SCAN+rVV10": {"highest_filled": -7.92, "lowest_empty": -1.73}, "HSE06-D3(BJ)": {"highest_filled": -8.86, "lowest_empty": -1.55}}}}, "precursor_on_the_clean_surfaces": {"Cu(111)": {"cell": "0.88 nm², 64 atoms before the gas, 4×4 k-points and 540 eV", "whole_molecule": {"held_by": "1 bond between its O and the face's Cu and 3 bonds between its Al and the face's Cu", "shortest_distances_Å": {"its O to the face's Cu": 2.02, "its Al to the face's Cu": 2.65}, "its_most_stretched_bond": "Al–O, by 6%", "bader_charge_of_the_bound_molecule_e": 0.03, "binding_energy_eV": {"r²SCAN+rVV10": -1.56, "rev-vdW-DF2": -1.14, "optB88-vdW": -1.29, "spread": "0.42 eV (27%)"}, "vibrations": "calculated", "desorption": {"log10_prefactor_per_second_at_250_C": 18.3, "log10_rate_constant_per_second": {"r²SCAN+rVV10": [0.4, 3.8, 6.1], "rev-vdW-DF2": [5.3, 7.8, 9.5], "optB88-vdW": [3.6, 6.4, 8.3], "spread": [4.9, 4.0, 3.4]}}}, "fastest_reaction_by_r²SCAN+rVV10_at_250_C": {"equation": "AlMe₂(OiPr) → C₅H₁₂AlO* + H*, by C–H scission", "doubts": ["Some of these results are doubtful; see the notes after them."], "sort": "scission of one of its C–H bonds", "lengths_at_its_top_Å": {"C–H, parting": 1.71}, "bader_charge_of_the_gas's_atoms_at_its_end_e": 0.25, "reaction_energy_eV": {"r²SCAN+rVV10": -0.97, "rev-vdW-DF2": -0.57, "optB88-vdW": -0.64, "spread": "0.40 eV (41%)"}, "vibrations": "calculated", "log10_prefactor_per_second_at_250_C": 12.8, "notes_on_the_results": {"doubts": ["By r²SCAN+rVV10 at 250 °C its H could return within a second, so its rate holds only if that H is carried off."]}}, "other_reactions": [{"equation": "AlMe₂(OiPr) → AlMe(OiPr)* + Me*", "r²SCAN+rVV10": {"reaction_energy_eV": -1.48}, "notes_on_the_results": {"doubts": ["At 250 °C its product mostly falls back."]}}, {"equation": "AlMe₂(OiPr) → AlMe₂* + OiPr*", "r²SCAN+rVV10": {"reaction_energy_eV": -0.96}, "notes_on_the_results": {"doubts": ["At 250 °C its product mostly falls back."]}}]}, "SiO₂": {"cell": "1.45 nm², 101 atoms before the gas, 1×1 k-points and 540 eV", "whole_molecule": {"held_by": "1 bond between its Al and the face's O and 1 hydrogen bond between its O and the face's H", "shortest_distances_Å": {"its Al to the face's O": 1.99, "its O to the face's H": 1.37}, "its_most_stretched_bond": "Al–O, by 5%", "bader_charge_of_the_bound_molecule_e": 0.12, "binding_energy_eV": {"r²SCAN+rVV10": -1.82, "rev-vdW-DF2": -1.62, "optB88-vdW": -1.93, "HSE06-D3(BJ)": -1.81, "ωB97M-V": -1.75, "spread": "0.31 eV (17%)"}, "vibrations": "calculated", "desorption": {"log10_prefactor_per_second_at_250_C": 20.6, "log10_rate_constant_per_second": {"r²SCAN+rVV10": [-0.5, 3.6, 6.3], "rev-vdW-DF2": [2.0, 5.5, 7.9], "optB88-vdW": [-1.8, 2.5, 5.4], "HSE06-D3(BJ)": [-0.4, 3.6, 6.3], "ωB97M-V": [0.4, 4.2, 6.9], "spread": [3.8, 3.0, 2.5]}}}, "fastest_reaction_by_r²SCAN+rVV10_at_250_C": {"equation": "O–H* + AlMe₂(OiPr) → O–AlMe₂* + iPrOH", "doubts": ["Some of these results are doubtful; see the notes after them."], "sort": "exchange of its OiPr with the face's O–H", "reaction_energy_with_the_by_product_in_the_gas_eV": {"r²SCAN+rVV10": -1.16, "rev-vdW-DF2": -0.99, "optB88-vdW": -1.08, "HSE06-D3(BJ)": -1.17, "ωB97M-V": -1.14, "spread": "0.18 eV (16%)"}, "desorption_barrier_of_the_by_product_eV": {"r²SCAN+rVV10": 0.92, "rev-vdW-DF2": 0.85, "optB88-vdW": 0.93, "HSE06-D3(BJ)": 0.87, "ωB97M-V": 0.87, "spread": "0.08 eV (9%)"}, "vibrations": "calculated", "notes_on_the_results": {"doubts": ["No barrier was found on the path to its product, so its rate is an upper limit."]}}, "other_reactions": [{"equation": "O–H* + AlMe₂(OiPr) → O–AlMe(OiPr)* + CH₄", "r²SCAN+rVV10": {"reaction_energy_with_the_by_product_in_the_gas_eV": -3.22}}, {"equation": "AlMe₂(OiPr) → AlC₄H₁₀O* + CH₃*", "r²SCAN+rVV10": {"reaction_energy_eV": -2.13}}]}}, "inhibitor_on_the_clean_surfaces": {"Cu(111)": {"cell": "0.88 nm², 64 atoms before the gas, 4×4 k-points and 510 eV", "whole_molecule": {"held_by": "1 bond between its N and the face's Cu", "shortest_distances_Å": {"its N to the face's Cu": 2.21}, "bader_charge_of_the_bound_molecule_e": 0.06, "binding_energy_eV": {"r²SCAN+rVV10": -1.18, "rev-vdW-DF2": -0.86, "optB88-vdW": -0.96, "spread": "0.32 eV (27%)"}, "vibrations": "calculated", "desorption": {"log10_prefactor_per_second_at_250_C": 17.2, "log10_rate_constant_per_second": {"r²SCAN+rVV10": [4.3, 6.8, 8.4], "rev-vdW-DF2": [8.1, 9.8, 11.0], "optB88-vdW": [6.9, 8.9, 10.2], "spread": [3.8, 3.0, 2.6]}}}, "fastest_reaction_by_r²SCAN+rVV10_at_250_C": {"equation": "aniline → NHPh* + H*, by N–H scission", "doubts": ["Some of these results are doubtful; see the notes after them."], "sort": "scission of its N–H bond", "lengths_at_its_top_Å": {"N–H, parting": 1.62}, "bader_charge_of_the_gas's_atoms_at_its_end_e": -0.78, "reaction_energy_eV": {"r²SCAN+rVV10": -0.78, "rev-vdW-DF2": -0.26, "optB88-vdW": -0.29, "spread": "0.52 eV (67%)"}, "vibrations": "calculated", "log10_prefactor_per_second_at_250_C": 12.5, "notes_on_the_results": {"doubts": ["By r²SCAN+rVV10 at 250 °C its H could return within a second, so its rate holds only if that H is carried off.", "Its reaction energy is that of a lower form of the product, to which no way was calculated."]}}, "other_reactions": [{"equation": "aniline → C₆H₆N* + H*, by C–H scission", "r²SCAN+rVV10": {"reaction_energy_eV": -0.48}}]}, "SiO₂": {"cell": "1.45 nm², 101 atoms before the gas, 1×1 k-points and 540 eV", "whole_molecule": {"held_by": "1 hydrogen bond between its N and the face's H", "shortest_distances_Å": {"its N to the face's H": 1.73}, "bader_charge_of_the_bound_molecule_e": 0.11, "binding_energy_eV": {"r²SCAN+rVV10": -1.13, "rev-vdW-DF2": -1.03, "optB88-vdW": -1.3, "HSE06-D3(BJ)": -1.16, "ωB97M-V": -1.17, "spread": "0.27 eV (24%)"}, "vibrations": "calculated", "desorption": {"log10_prefactor_per_second_at_250_C": 17.4, "log10_rate_constant_per_second": {"r²SCAN+rVV10": [5.1, 7.5, 9.0], "rev-vdW-DF2": [6.3, 8.5, 9.9], "optB88-vdW": [3.1, 5.8, 7.7], "HSE06-D3(BJ)": [4.7, 7.2, 8.8], "ωB97M-V": [4.7, 7.1, 8.7], "spread": [3.2, 2.7, 2.2]}}}, "fastest_reaction_by_r²SCAN+rVV10_at_250_C": {"equation": "OH* + aniline → NHPh* + H₂O", "doubts": ["Some of these results are doubtful; see the notes after them."], "sort": "condensation of its N–H with the face's O–H group", "lengths_at_its_top_Å": {"N–H, parting": 1.34, "O–H, parting": 1.34, "Si–N, forming": 1.85, "H–O, forming": 1.18}, "desorption_barrier_of_the_by_product_eV": {"r²SCAN+rVV10": 0.5, "rev-vdW-DF2": 0.38, "optB88-vdW": 0.46, "HSE06-D3(BJ)": 0.39, "ωB97M-V": 0.47, "spread": "0.12 eV (24%)"}, "vibrations": "calculated", "log10_prefactor_per_second_at_250_C": 11.8, "notes_on_the_results": {"doubts": ["An approximate top stands in for its transition state, so its rate is rough.", "Its top is a saddle that a separate search of ours found, and wasn't converged again here."]}}, "other_reactions": [{"equation": "aniline → NHPh* + H*, by N–H scission, opening one of the face's Si–O bonds", "r²SCAN+rVV10": {"reaction_energy_eV": -0.46}, "notes_on_the_results": {"doubts": ["At 250 °C its product mostly falls back."]}}]}}, "inhibitor_layers": {"Cu(111)": {"form": "a layer of C₆H₆N from aniline, held by N–Cu bonds (aniline → C₆H₆N* + ½ H₂)", "height_Å": 6.4, "bonds_to_the_face": {"N–Cu": {"for_each_molecule": 2.0, "mean_Å": 2.04}}, "share_of_the_face_hidden_from_above": 1.0, "widest_opening_from_above_Å": 0.1, "widest_opening_with_one_missing_Å": 1.8, "energy_of_adding_the_first_eV": {"r²SCAN+rVV10": -0.46, "rev-vdW-DF2": -0.1, "optB88-vdW": -0.18, "spread": "0.36 eV (78%)"}, "loss_by_H₂O": {"equation": "C₆H₆N* + H₂O → aniline + OH*", "doubts": ["Some of these results are doubtful; see the notes after them."], "reaction_energy_with_the_by_product_in_the_gas_eV": {"r²SCAN+rVV10": 0.24, "rev-vdW-DF2": 0.18, "optB88-vdW": 0.34, "spread": "0.16 eV (67%)"}, "the_same_with_the_product_settled_to_a_lower_form_which_the_rates_do_not_use_eV": {"r²SCAN+rVV10": 0.1, "rev-vdW-DF2": 0.03, "optB88-vdW": 0.17, "spread": "0.14 eV (140%)"}, "vibrations": "calculated", "log10_rate_per_molecule_per_second": {"r²SCAN+rVV10": [0.7, 0.9, 1.0], "rev-vdW-DF2": [-0.9, -0.4, 0.0], "optB88-vdW": [-0.5, 0.0, 0.3], "spread": [1.6, 1.3, 1.0]}, "notes_on_the_results": {"doubts": ["The layer is crowded, in that its weakest molecule gains 0.6 eV less than a lone one in r²SCAN+rVV10. Any one molecule's loss can relieve that, so a fast loss may only thin the layer."]}}, "notes_on_the_results": {"doubts": ["At 200 °C, with the inhibitor at 100 Pa and what it gives off at 0.1 Pa, this layer's free energy is about 1.2 eV a cell above that of the clean face, by r²SCAN+rVV10 and a lone molecule's thermal terms. So it would fill only with more of the inhibitor, or less of that gas."]}}, "SiO₂": {"form": "a layer of C₆H₆N from aniline, held by N–Si bonds, in place of some of the face's OH (aniline + OH* → C₆H₆N* + H₂O)", "molecules_in_the_cell": 5, "molecules_per_nm2": 3.4, "height_Å": 3.9, "bonds_to_the_face": {"N–Si": {"mean_Å": 1.7}}, "hydrogen_bonds": {"the face's O–H to its N": {"for_each_molecule": 0.2, "mean_Å": 1.78}, "its N–H to the face's O": {"for_each_molecule": 0.2, "mean_Å": 2.17}}, "share_of_the_face_hidden_from_above": 0.81, "widest_opening_from_above_Å": 3.2, "widest_opening_with_one_missing_Å": 4.3, "energy_of_adding_the_first_eV": {"r²SCAN+rVV10": 0.11, "rev-vdW-DF2": 0.12, "optB88-vdW": -0.07, "HSE06-D3(BJ)": -0.05, "ωB97M-V": 0.0, "spread": "0.19 eV (173%)"}, "notes_on_the_results": {"doubts": ["By r²SCAN+rVV10 this form wouldn't be taken up in 100 s at 100 Pa and then stay for a second, between 100 and 300 °C, so the layer may not form.", "At 200 °C, with the inhibitor at 100 Pa and what it gives off at 0.1 Pa, this layer's free energy is about 0.4 eV a cell above that of a layer of 1 molecule, by r²SCAN+rVV10 and a lone molecule's thermal terms. So it would fill only with more of the inhibitor, or less of that gas."]}}}, "precursor_on_a_full_layer": {"SiO₂": "It wasn't calculated, since this layer isn't shown to stay at any of these temperatures, by any of the methods."}, "precursor_on_a_layer_with_one_molecule_missing": {"Cu(111)": {"note": "These take the layer as given, though r²SCAN+rVV10 doesn't show it to stay at 350 °C.", "cell": "1.48 nm², with 199 atoms in the slab and its layer, 2×2 k-points and a cutoff of 540 eV", "not_searched": ["The clean face's reaction AlMe₂(OiPr) → AlMe₂* + OiPr* wasn't searched here."], "whole_molecule": {"held_by": "no bond or hydrogen bond, going by distances", "shortest_distances_Å": {"its Al to an inhibitor's C": 2.66}, "height_of_its_Al_above_the_undisturbed_layer's_highest_heavy_atom_Å": 1.9, "bader_charge_of_the_bound_molecule_e": -0.01, "binding_energy_eV": {"r²SCAN+rVV10": -0.6, "rev-vdW-DF2": -0.51, "optB88-vdW": -0.75, "spread": "0.24 eV (40%)"}, "vibrations": "estimated", "desorption": {"log10_prefactor_per_second_at_250_C": 17.6, "log10_rate_constant_per_second": {"r²SCAN+rVV10": [11.7, 12.9, "at once"], "rev-vdW-DF2": [12.8, "at once", "at once"], "optB88-vdW": [10.0, 11.5, 12.4], "spread": [2.8, null, null]}}}, "fastest_reaction_by_r²SCAN+rVV10_at_250_C": {"equation": "[C₆H₆N]* + AlMe₂(OiPr) → Me* + [C₆H₆N]AlMe(OiPr), where the inhibitor's group is in square brackets", "sort": "an attack at the N that anchors the inhibitor, with a ligand going to the face's Cu", "lengths_at_its_top_Å": {"Al–C, parting": 1.97, "Al–N, forming": 2.58}, "reaction_energy_with_the_by_product_in_the_gas_eV": {"r²SCAN+rVV10": -0.04, "rev-vdW-DF2": -0.16, "optB88-vdW": 0.0, "spread": "0.16 eV"}, "desorption_barrier_of_the_by_product_eV": "The products lie under 0.1 eV higher apart than where the path ended, which may be a strained state.", "vibrations": "estimated", "log10_prefactor_per_second_at_250_C": 8.4}, "other_reactions": [{"equation": "AlMe₂(OiPr) → C₅H₁₂AlO* + H*, by C–H scission", "r²SCAN+rVV10": {"reaction_energy_eV": 0.35}}]}, "SiO₂": "It wasn't calculated, since this layer isn't shown to stay at any of these temperatures, by any of the methods."}, "run_times": {"about": "Measured hours of all the calculations that this pair draws on, most of which other records share. A card is a GPU.", "programs": ["dft", "dft", "PET-MAD-S 1.6.0", "dft-python", "simple-dftd3 1.7"], "r²SCAN+rVV10": {"core_hours": 1234.49}, "rev-vdW-DF2": {"core_hours": 250.51}, "optB88-vdW": {"core_hours": 245.43}, "HSE06-D3(BJ)": {"core_hours": 13.03, "card_hours": 0.12}, "ωB97M-V": {"core_hours": 34.05, "card_hours": 0.22}, "searches, and other runs": {"core_hours": 695.76, "card_hours": 0.26}}}